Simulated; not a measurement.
{"formula": "DyAs", "space_group": "Fm-3m", "property": "relaxed structure and ground state", "method": {"name": "r²SCAN", "program": "VASP 6.6.1", "in_general": "The crystal is relaxed with density functional theory in VASP, a plane-wave PAW code, using r²SCAN, a meta-GGA functional, with spin. DFT starts from a learned potential's guess (PET-MAD or PET-OMat) where that lies near the starting structure, and from the starting structure too where the guess goes far. A few collinear magnetic orders are tried wherever a moment survives, and the relaxation keeps the starting symmetry unless such an order lowers it. All this is at 0 K, for perfectly ordered crystals, without zero-point energy, spin–orbit coupling, a Hubbard U or long-range dispersion forces. VASP gives the energies, forces and stresses, and our own optimiser moves the atoms and the cell, with the stress corrected for the finite cutoff.", "caveats": ["Holding 4f in the core leaves false steps in formation energy. Beyond La's own error against measurement, our sesquioxides in plain r²SCAN are bound too weakly by 0.4 eV for each Pr, 0.2 for Nd and 0.1 for Sm, Gd or Lu, and too strongly by 0.1 for Tb to Er and 0.25 for Tm.", "The steps are smaller in halides and alloys. The energy above competing phases mostly cancels these steps. A frozen 4f shell overstates the lanthanides' contraction. In our r²SCAN tests against measured cells, insulators' volumes were typically 2% too large with Pr or Nd and 1 to 2% too small with Dy to Tm, against 0.5% too large with Y, La or Lu.", "Our PAW files hold the 4f electrons of Dy in the core, as those of a trivalent ion, so its 4f moments and levels are left out unless a method treats that shell by name."]}, "notes": ["Dy is calculated as trivalent, with its 4f electrons held in the core, so their moment and levels are left out.", "Holding 4f in the core leaves false steps in formation energy. Beyond La's own error against measurement, our sesquioxides in plain r²SCAN are bound too weakly by 0.4 eV for each Pr, 0.2 for Nd and 0.1 for Sm, Gd or Lu, and too strongly by 0.1 for Tb to Er and 0.25 for Tm. The steps are smaller in halides and alloys. The energy above competing phases mostly cancels these steps. A frozen 4f shell overstates the lanthanides' contraction. In our r²SCAN tests against measured cells, insulators' volumes were typically 2% too large with Pr or Nd and 1 to 2% too small with Dy to Tm, against 0.5% too large with Y, La or Lu."], "structure": {"cell": {"a": 5.802}, "sites": [["Dy", "4a", 0, 0, 0], ["As", "4b", 0.5, 0.5, 0.5]], "relaxed_in": "r²SCAN", "starting_structure": "a measured one from the Crystallography Open Database", "before_relaxation": {"space_group": "Fm-3m", "cell": {"a": 5.78}, "sites": [["Dy", "4a", 0, 0, 0], ["As", "4b", 0.5, 0.5, 0.5]]}}, "values": {"volume_Å3_per_atom": 24.41, "density_g_per_cm3": 8.07, "band_gap_eV": 0.0, "magnetic_order_without_4f_moments": "none"}, "measured": ["Measured at an unlisted temperature: a = 5.780 Å (Wyckoff, Crystal Structures, volume 1, 1963; COD 9008623). The relaxed volume is 1.1% larger."], "notes_on_the_results": {"notes": ["Relaxed DyAs: space group Fm-3m, 2 atoms in the primitive cell, 24.41 Å³ per atom, 8.07 g/cm³", "Neighbours: Dy has 6 As at 2.90 Å [DyAs₆ octahedron]. As has 6 Dy at 2.90 Å.", "Formation energy: −1.823 eV per atom, from hcp Dy (space group P6_3/mmc) and black As (space group Cmce, not its usual form).", "Magnetism: no moments. No lower state came from starting with parallel spins. Dy's 4f moment is left out, since its 4f electrons are held in the core.", "Band gap (r²SCAN): none, so it is a metal. Its electrons could fill whole bands, but these overlap the next by at least 0.70 eV. The density of states at the Fermi level, averaged over about 0.1 eV, is 0.08 per eV per atom."]}, "run_times": {"this_calculation": ["VASP, r²SCAN single point, 3 runs (2 atoms, light settings): from 18 s (9×9×9 k-mesh) to 33 s (9×9×9 k-mesh, spin-polarised) on 4 vCPUs (AMD EPYC), summing to 77 s.", "The learned potential PET-OMat, finite-difference Hessian to precondition DFT's relaxation, 2 runs (2 atoms): 9 to 11 s each on 4 vCPUs (Intel Xeon).", "VASP, r²SCAN relaxation, 2 runs (2 atoms, 3 steps): 74 s (1,024 k-points) and 1.9 min (13×13×13 k-mesh) on 4 vCPUs (AMD EPYC).", "VASP, r²SCAN single point with band energies (2 atoms, 1,024 k-points, bands at 96 k-points): 50 s on 4 vCPUs (AMD EPYC).", "Together these used 22 vCPU-minutes."]}}